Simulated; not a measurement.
{"formula": "Sr2AlIrO6", "space_group": "Fm-3m", "property": "optical response and colour of a metal", "method": {"name": "r²SCAN", "program": "dft", "known_error": "In our tests on 21 metals, its reflectance near 633 nm missed the measured one by 4 percentage points in the median, but by 19 to 28 in copper, TiN and AuAl₂, and in an earlier test by 38 in VN."}, "notes": ["The spectrum is that of independent particles, without local fields or spin–orbit coupling. The free electrons' damping isn't calculated, but taken as 0.1 eV. The transitions between bands are smeared by 0.1 eV, and their lifetimes, which would smooth peaks and dips, are left out.", "A reflectance is a flat surface's at normal incidence, and the colour is that of its mirror reflection in daylight. They and ε are means over polarisations. The film is free-standing and has that mean ε, and the sunlight is AM1.5G. The sphere is far smaller than the wavelength, and a value for a range is a mean over photon energy.", "These are the figures of the magnetic order that is given, and can change much with that order. The plasma energy and colour can be far off if the moments are false. Its magnetic order, with its orbitals, has less symmetry than the structure, and so adds to any difference between polarisations. Domains, or warmth, would average that part out.", "The lowest plasmon is taken as the first energy at which ε₁ rises through zero with an ε₂ under 2, or under 5 if that zero is sharp. The strongest peak of energy loss can lie far higher.", "The remaining notes are on the crystal's structure and ground state.", "Without a U, r²SCAN can turn an insulating oxide or halide with moments into a metal.", "The magnetic orders were compared without spin–orbit coupling, which is strong on Ir, and can change which is lowest.", "r²SCAN can give a metal moments that are too large, or that the real one lacks, and can choose the wrong order."], "caution": "Some of these results are doubtful; see the notes after them.", "structure": {"cell": {"a": 7.707}, "sites": [["Sr", "8c", 0.25, 0.25, 0.25], ["Al", "4a", 0, 0, 0], ["Ir", "4b", 0.5, 0.5, 0.5], ["O", "24e", 0.2456, 0, 0]], "relaxed_in": "r²SCAN", "starting_structure": "a calculated one from the Alexandria database"}, "values": {"unscreened_plasma_energy_of_free_electrons_eV": 2.14, "polarisation_of_plasmon_and_onset": "in the direction in which the crystal conducts best", "lowest_plasmon_eV": 1.49, "interband_onset_eV": null, "width_of_clear_window_above_plasmon_eV": 0.75, "reflectance_percent": {"450 nm": 16, "550 nm": 12, "633 nm": 8, "650 nm": 6}, "permittivity_at_633_nm": {"ε1": 3.0, "ε2": 0.46}, "interband_ε2": {"0.5 eV": 1.3, "0.75 eV": 20, "1 eV": 8.5, "1.25 eV": 0.32, "1.5 eV": 0.14, "2 eV": 0.46, "3 eV": 2.2, "5 eV": 0.91}, "colour_CIELAB": {"L*": 41, "a*": -7, "b*": -9, "C*": 12}, "sunlight_absorbed_by_an_opaque_piece_percent": 66, "daylight_through_a_10_nm_film_percent": 86, "width_of_hyperbolic_range_eV": null, "absorption_of_a_small_sphere_in_water_um2_per_um3": {"400 to 700 nm": 8.7, "700 to 1350 nm": 22}, "mean_interband_ε2_from_800_to_2500_nm": 7.0}, "ground_state": {"method": "r²SCAN", "program": "dft", "energy_above_hull_meV_per_atom": 0, "magnetic_order": "antiferromagnetic"}, "notes_on_the_results": {"notes": ["The free electrons' plasma energy is 2.14 eV (2.6 at 35° from a, 2.6 at 45° from c and 0.5 at 55° from a). The plasmon is given for light polarised in the direction in which the crystal conducts best. With the transitions between bands, the lowest plasmon lies at 1.49 eV, where that polarisation's ε₁ rises through zero and ε₂, with the free electrons' part, is 0.26.", "Up to 8 eV, the mean ε₂ of the transitions between bands has local peaks of 28 at 0.8 eV, 3.1 at 2.7 eV and 2.9 at 6.2 eV. For light polarised in the direction in which the crystal conducts best, the ε₂ of the transitions between bands is already over 1 at 0.3 eV, the lowest energy that is looked at, so no onset is given. But it falls under 1 higher up. Counting only energies below 5 eV, it stays there longest from 3.62 eV, and that stretch ends at 5.07 eV. It stays under 1 from the plasmon up to 2.25 eV, which is a clear window of 0.75 eV.", "At 633 nm, depending on the polarisation, the reflectance runs from 7 to 9%, a contrast of 2 points.", "Between 0.5 and 5 eV, a small sphere of it in water absorbs with its most prominent peak at 1.23 eV, where its cross-section for each volume is 145 μm² per μm³ and ε is −3.5 + 0.62i for the polarisation that absorbs most. The sphere's plasmon needs ε₁ near −3.5 and a small ε₂.", "From 0.3 eV, the lowest energy that is looked at, to 0.65 eV the crystal is hyperbolic: ε₁ is negative for one polarisation and positive for another, and in both larger in size than ε₂. The loss matters least at 0.48 eV, where ε is −26 + 7.5i at 37° from b and 21 + 0.88i at 55° from a. Its upper end is set by the negative ε₁, and just beyond it ε is −5.3 + 5.9i at 37° from b.", "Along the direction that has next to no free electrons, ε₁ is negative near 1.1 eV, just above a strong transition between bands. Local fields would move that resonance up, and its lifetime, which the smearing here gives no far tail, would weaken it. So a contrast, a colour or a hyperbolic range that rests on it is unreliable.", "The order of its spins splits polarisations that the structure makes alike, so its contrast between polarisations and any hyperbolic range may owe something to that order, and aren't given as values.", "The remaining notes are on the crystal's structure and ground state.", "The Ir ions lie on a symmetry axis and, by a rough count from the net moment, may have their d level partly filled. Uniform strains that split it led to no clearly lower state, but no run started from a Jahn–Teller distortion that alternates from ion to ion. So r²SCAN could have missed a gap that needs such a distortion, or an order of the orbitals or charges.", "By the formula's charges, its Ir has four 5d electrons, and in an octahedron spin–orbit coupling usually leaves such an ion with no moment (J = 0). So the real crystal may well have no moments on Ir, and no order of them. In our tests K₂OsBr₆ and Ba₂YIrO₆ kept their moments even with the coupling, though both are really non-magnetic (Warzanowski et al., doi:10.1103/PhysRevB.108.125120, 2023; and Hammerath et al., arXiv:1707.06027, 2017)."]}, "run_times": {"this_property": ["r²SCAN single point with independent-particle optics (20 atoms, 512 k-points, 183 bands, k·p interpolation between the k-points, spin-polarised): 1.7 min on 16 vCPUs (AMD EPYC)."]}}